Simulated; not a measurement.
{"formula": "Ta4W3Fe", "space_group": "Pmmm", "property": "orbital make-up of the electronic states", "method": {"name": "r²SCAN, with Löwdin's projections of the states", "program": "our DFT code", "known_error": "In our tests on 61 crystals, our DFT code and VASP agreed within 0.05 eV on a centre and 1 point on a share nine times in ten, but another choice of orbitals often changes a share by 10 to 60% of itself, and typically moves a centre by 0.1 eV, or by 0.3 for an early metal's d and 0.7 for a metal's p."}, "notes": ["Our DFT code projects the states on free atoms' orbitals, made orthogonal by Löwdin's method, and our own script averages over energy, so counts and shares are approximate.", "A shell's centre is the mean energy of the middle 80% of its filled states, over all its element's atoms, and its marks are the means around their 10% and 90% points. Its count includes its share of the bonds, so a formally empty shell has one too.", "Energies are from the Fermi level, and states are counted down to −12 eV, or −17 for Ta 5d and W 5d. A shell may have gaps between its marks, so its centre is a mean and needn't be a level. Weight in a distant band can pull a mark far out, and the centre too.", "Densities of states are of both spins, and are converged to about 5%, except beside narrow peaks and in dips. Those at the Fermi level are averaged over about 0.1 eV, so beside a steep edge they take in its tail.", "The rest of the states lies in shells that aren't named, such as most elements' outer s, or in no orbital, as between the atoms. Most metals' empty p shells aren't projected on, so their neighbours' counts and shares take in part of that weight.", "These states are calculated without spin–orbit coupling, which would split Ta 5d and W 5d.", "The remaining notes are on the crystal's structure and ground state.", "r²SCAN puts the magnetic metals Cr, Fe and Co too low in energy beside many of their compounds, so one that has been made can seem unstable, most of all where that element is among its competing phases.", "r²SCAN can give a metal moments that are too large, or that the real one lacks, and can choose the wrong order."], "structure": {"cell": {"a": 3.209, "b": 4.514, "c": 8.974}, "sites": [["Ta", "1a", 0, 0, 0], ["Ta", "1c", 0, 0, 0.5], ["Ta", "2r", 0, 0.5, 0.2578], ["W", "1f", 0.5, 0.5, 0], ["W", "2s", 0.5, 0, 0.2544], ["Fe", "1h", 0.5, 0.5, 0.5]], "relaxed_in": "r²SCAN", "starting_structure": "a calculated one from the Alexandria database"}, "values": {"filled_shells": {"Ta 5d": {"electrons_per_atom": 4.0, "centre_eV": -2.37, "lower_mark_eV": -4.5, "upper_mark_eV": -0.7}, "W 5d": {"electrons_per_atom": 5.0, "centre_eV": -2.21, "lower_mark_eV": -4.4, "upper_mark_eV": -0.6}, "Fe 3d": {"electrons_per_atom": 6.8, "centre_eV": -2.0, "lower_mark_eV": -3.6, "upper_mark_eV": -0.7}}, "states_at_the_fermi_level_per_eV_per_atom": 0.49, "mean_states_per_eV_per_atom_in_ranges_from_the_fermi_level": {"−1.5 to 0 eV": 1.17, "−0.3 to 0 eV": 0.59, "0 to 0.3 eV": 0.59, "0 to 1.5 eV": 0.47}, "shares_at_the_fermi_level_percent": {"W 5d": 35, "Ta 5d": 34, "Fe 3d": 13, "the rest": 18}, "states_at_the_fermi_level_per_eV_per_atom_of_its_element": {"Ta 5d": 0.33, "W 5d": 0.46, "Fe 3d": 0.53}}, "ground_state": {"method": "r²SCAN", "program": "our DFT code", "energy_above_hull_meV_per_atom": 42, "magnetic_order": "antiferromagnetic"}, "notes_on_the_results": {"notes": ["Within 1.5 eV of the Fermi level the density of states, per eV and atom and averaged over about 0.1 eV, is highest (1.64) at −0.95 eV. It stays above half of that from −2.68 to −0.38 eV, which reaches beyond those 1.5 eV. Within 1.5 eV of the Fermi level it is lowest (0.25) at +1.05 eV."]}, "run_times": {"this_property": ["Our DFT code, r²SCAN single point with density of states (16 atoms, 264 k-points, 1,200-point k-mesh for the density of states, spin-polarised): 2.6 min on 16 vCPUs (AMD EPYC)."]}}